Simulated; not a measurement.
{"formula": "Rb8I4Br3Cl", "space_group": "R-3m", "property": "refractive index and optical absorption", "method": {"name": "r²SCAN+rVV10 by independent particles, moved to HSE06's gap, without excitons, local fields, phonons or spin–orbit coupling", "program": "dft", "known_error": "In our tests on 54 crystals with direct gaps over 1.2 eV, it missed the refractive index measured below the gap by 3% on average, while Abbe numbers were about a quarter too high, and absorption near the edge was often only half the measured."}, "notes": ["If p, d or f levels of I form a band edge, spin–orbit coupling mixes them, which can shrink the spread between polarisations.", "The onsets rest on HSE06's gap, which is too narrow in such halides, and leave out excitons, which lower a real edge and so take back part of that error. In our tests on five, that gap lay from 1.5 eV under the measured edge of absorption to 0.3 above it.", "The remaining notes are on the crystal's structure and ground state.", "The gap of a halide in r²SCAN+rVV10 is typically 25 to 35% too narrow, by our tests.", "With spin–orbit coupling a gap in r²SCAN+rVV10 is usually too narrow, so it needn't be nearer the real one than the gap without."], "caution": "Some of these results are doubtful; see the notes after them.", "values": {"refractive_index_at_long_wavelengths": 1.65, "electronic_permittivity": 2.73, "refractive_index_at_589_nm": 1.68, "refractive_index_at_589_nm_by_polarisation": {"across c": 1.68, "along c": 1.69}, "birefringence_at_long_wavelengths": 0.004, "birefringence_at_589_nm": 0.005, "abbe_number": 31, "onset_of_direct_absorption_at_1_per_μm_eV": 4.92, "onset_above_band_gap_eV": 0.06, "onset_of_direct_absorption_at_10_per_μm_eV": 6.0, "direct_absorption_at_589_nm_per_μm": 0, "efficiency_of_an_ideal_solar_cell_0.5_μm_thick_by_direct_absorption_percent": 0.0}, "structure": {"cell": {"a": 9.938, "c": 24.418}, "sites": [["Rb", "6c", 0, 0, 0.2439], ["Rb", "18h", 0.1639, 0.8361, 0.5761], ["I", "3a", 0, 0, 0], ["I", "9e", 0.5, 0, 0], ["Br", "9d", 0.5, 0, 0.5], ["Cl", "3b", 0, 0, 0.5]], "relaxed_in": "r²SCAN+rVV10", "starting_structure": "a calculated one from the Alexandria database"}, "ground_state": {"method": "r²SCAN+rVV10", "program": "dft", "energy_above_hull_meV_per_atom": 10, "magnetic_order": "none"}, "notes_on_the_results": {"notes": ["Every transition is moved up by 0.55 eV, which makes the least direct gap 4.86 eV, as in HSE06. That is also its band gap. The calculated cell is nearly 4 copies of a smaller one, whose bands it folds together, so the least direct gap here may be an indirect gap of that smaller cell.", "The transition across r²SCAN+rVV10's least direct gap, at Γ in this cell's folded zone, is allowed: its Kane energy 2|p|²/m is 2.68 eV, as a mean over polarisations (4.0 across c and 0.00 along c). That is summed over the 2 transitions within about 0.03 eV of the lowest.", "Some polarisation reaches 1 per μm at 4.89 eV, and at 5.15 eV all of them do, a spread of 0.26 eV. By axis, it is first reached at 4.89 eV across c and 5.15 eV along c.", "Up to 12 eV, the mean ε₂, smoothed by 0.1 eV, has peaks of 3.8 at 7.3 eV and 4.7 at 9.3 eV.", "Spin–orbit coupling, which is left out, narrows the band gap by 0.32 eV, and may move the onsets by as much."]}, "run_times": {"this_property": ["HSE06 single point (16 atoms, 2×2×2 k-mesh): 7 s on 16 vCPUs (AMD EPYC).", "r²SCAN+rVV10 single point with independent-particle optics (16 atoms, 3×3×3 k-mesh, 199 bands, k·p interpolation between the k-points): 2.5 min on 4 vCPUs (Intel Xeon).", "r²SCAN+rVV10 single point with independent-particle optics (16 atoms, 3×3×3 k-mesh, 1 k-point for the optics, 52 empty bands): 87 s on 4 vCPUs (Intel Xeon).", "Together these used 18 vCPU-minutes."]}}